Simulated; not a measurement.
{"formula": "EuPd2(SO4)4", "space_group": "C2/m", "property": "Mössbauer parameters", "of": {"nucleus": "151Eu"}, "method": {"name": "r²SCAN", "program": "dft", "known_error": "In our tests its isomer shifts missed 26 measured ones by 1.3 mm/s on average, of a range of 14."}, "notes": ["The parameters are for atoms at rest. Velocities are for the γ ray of 21.54 keV. The coupling is eQVzz, for the ground level's tabulated quadrupole moment Q of +903 mb (Stone, IAEA, INDC(NDS)-0833, 2021).", "The isomer shift is against EuF₃, from the density at the nucleus by a straight line that is fitted to the measured shifts of 26 sites. It spreads the shifts of Eu(II) about half as widely again as they are measured. For Eu(III) it has held only in oxides and a fluoride. Beside Cl and Br, r²SCAN left that ion partly divalent, and its shift 4 mm/s too low. We haven't compared this nucleus's calculated couplings with measured ones.", "Spin–orbit coupling is left out, which can move the gradients at and beside Eu. In our tests it moved some heavy elements' by next to nothing, and Bi's in Bi₂Se₃ by over half.", "The gradients are those of the magnetic state, whose order, uneven filling of the orbitals or slight distortion can give a site a gradient or an asymmetry that the structure's symmetry forbids.", "In a metal, Eu that is really trivalent or of intermediate valence can come out too nearly divalent, with a shift that is several mm/s too low.", "The remaining notes are on the crystal's structure and ground state.", "r²SCAN can make the volume of a compound of divalent Eu 5% too small. It also binds trivalent Eu too weakly, by about 0.6 eV for each Eu atom beyond its usual error, in our test against measurement.", "r²SCAN can choose the wrong magnetic order in a metal."], "caution": "The crystal's structure or ground state is in some doubt; see the notes after the results.", "structure": {"cell": {"a": 8.987, "b": 8.98, "c": 8.665, "beta": 111.18}, "sites": [["Eu", "2a", 0, 0, 0], ["Pd", "2c", 0, 0, 0.5], ["Pd", "2d", 0, 0.5, 0.5], ["S", "8j", 0.162, 0.249, 0.7385], ["O", "8j", 0.0164, 0.3473, 0.6699], ["O", "8j", 0.1396, 0.1576, 0.8666], ["O", "8j", 0.1674, 0.1535, 0.5971], ["O", "8j", 0.1934, 0.162, 0.2058]], "relaxed_in": "r²SCAN", "starting_structure": "a guess, made by putting other elements into another crystal's structure, and relaxing or resizing it with learned potentials"}, "values": {"sites": {"Eu": {"isomer_shift_mm_per_s": -2.5, "quadrupole_coupling_mm_per_s": null}}}, "ground_state": {"method": "r²SCAN", "program": "dft", "energy_above_hull_meV_per_atom": 6, "magnetic_order": "ferrimagnetic"}, "notes_on_the_results": {"notes": ["At Eu the calculation gives a quadrupole coupling eQVzz of +3.82 mm/s, from Vzz = +3.04 at 80° to its shortest bond (to O) and η = 0.63, with Vzz in 10²¹ V/m².", "No quadrupole coupling is given as a value, since the f shell isn't half full, and this calculation can't be relied on for which of its orbitals are filled.", "No hyperfine field is given, since in our tests at Eu and Gd its contact part was 3 to 8 times the whole measured field.", "The remaining notes are on the crystal's structure and ground state.", "Its Eu has a moment of about 6 μB, which marks it as trivalent, or nearly so. The real trivalent ion has no moment in its ground state, since its orbital moment, which is left out here, cancels its spin. r²SCAN also puts its one empty majority-spin 4f level at or just above the Fermi level, which closes any real gap or makes it far too narrow.", "r²SCAN puts europium's filled 4f states too high, which often closes a gap, and then makes its magnetic order unreliable. In that functional the crystal's electrons nearly fill whole bands, so the real one may well be a semiconductor."]}, "run_times": {"this_property": ["r²SCAN single point with electric field gradients, 2 runs (23 atoms, spin-polarised): 64 s (300 k-points) and 2.7 min (600 k-points) on 16 vCPUs (AMD EPYC)."]}}